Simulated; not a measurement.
{"formula": "RuRh4Pd", "space_group": "P4/mmm", "property": "band gap", "method": {"name": "HSE06, without phonons or spin–orbit coupling", "program": "dft", "known_error": "In our tests HSE06 closed several narrow gaps, of up to 0.3 eV, and an optical one of 0.75 eV. A zero can also be false where the real crystal has a lower symmetry."}, "caution": "Some of these results are doubtful; see the notes after them.", "values": {"band_gap_eV": 0.0}, "structure": {"cell": {"a": 2.688, "c": 11.522}, "sites": [["Ru", "1a", 0, 0, 0], ["Rh", "2g", 0, 0, 0.328], ["Rh", "2h", 0.5, 0.5, 0.1624], ["Pd", "1d", 0.5, 0.5, 0.5]], "relaxed_in": "r²SCAN", "starting_structure": "a calculated one from the Alexandria database"}, "ground_state": {"method": "r²SCAN", "program": "dft", "energy_above_hull_meV_per_atom": 53, "band_gap_eV": 0.0, "magnetic_order": "ferromagnetic", "kind_of_order_is_decided_in_this_method": false}, "notes_on_the_results": {"notes": ["Neither spin has a gap at the Fermi level in HSE06.", "The moments change markedly in HSE06: one on Ru is 1.18 μB, against 0.11 μB in r²SCAN.", "In a metal a hybrid usually overstates the moments of d electrons, so the larger moment needn't be the right one.", "The remaining notes are on the crystal's structure and ground state.", "The magnetic order is undecided, since the lowest states are too close to rank with confidence. DFT often gives a metal weak moments that the real one lacks, so this one's may not be real."]}, "run_times": {"this_property": ["HSE06 single point with band energies (6 atoms, 200 k-points, bands at 7 k-points, spin-polarised): 42 s on 16 vCPUs (AMD EPYC)."]}}